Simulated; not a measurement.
{"formula": "CsHgI3", "space_group": "C2/m", "property": "relaxed structure and formation energy", "method": {"name": "r²SCAN+rVV10", "program": "dft"}, "notes": ["A learned potential took the relaxation's first steps, and DFT finished it. No distortion of lower symmetry was looked for, except any that an order of spins or orbitals brings, so the crystal may be unstable against one.", "The values with spin–orbit coupling rest on a further run, with no atom moved. All the others leave it out.", "The hull is built from a list of measured and predicted phases of these elements, in the same method. Most of those were relaxed by a learned potential and then loosely by DFT, which in a few left the potential's cell as it was.", "A label such as I1 counts that element's sites, in the structure's order.", "The formation energy is relative to bcc Cs, solid Hg and solid I₂.", "The gap of a halide in r²SCAN+rVV10 is typically 25 to 35% too narrow, by our tests.", "With spin–orbit coupling a gap in r²SCAN+rVV10 is usually too narrow, so it needn't be nearer the real one than the gap without."], "structure": {"cell": {"a": 13.384, "b": 11.314, "c": 5.955, "beta": 89.25}, "sites": [["Cs", "4i", 0.1935, 0, 0.7689], ["Hg", "4g", 0, 0.3249, 0], ["I", "4i", 0.3881, 0, 0.2566], ["I", "8j", 0.1332, 0.2081, 0.2684]], "relaxed_in": "r²SCAN+rVV10", "before_relaxation": {"source": "a calculated one from the Alexandria database", "space_group": "C2/m", "cell": {"a": 14.298, "b": 11.496, "c": 6.241, "beta": 91.13}, "sites": [["Cs", "4i", 0.2057, 0, 0.7611], ["Hg", "4g", 0, 0.323, 0], ["I", "4i", 0.395, 0, 0.2408], ["I", "8j", 0.1332, 0.205, 0.2489]]}}, "values": {"formation_energy_eV_per_atom": -0.932, "energy_above_hull_meV_per_atom": 8, "cohesive_energy_eV_per_atom": 2.11, "band_gap_eV": 2.17, "gap_is_direct": true, "least_direct_gap_eV": 2.17, "density_g_per_cm3": 5.26, "volume_Å3_per_atom": 45.08, "magnetic_order": "none", "formation_energy_with_spin_orbit_eV_per_atom": -0.927, "band_gap_with_spin_orbit_eV": 1.95, "least_direct_gap_with_spin_orbit_eV": 1.95, "dimensions_of_bonding": 3, "is_polar": false, "nearest_neighbours_Å": {"Hg–I": 2.75, "Cs–I": 3.87}, "neighbours": {"Cs": "8 I at 3.87 to 4.04 Å", "Hg": "4 I (2 at 2.75 and 2 at 2.91 Å) [HgI₄ tetrahedron, angles 94 to 123°]", "I1": "2 Hg at 2.91 Å (86° apart) and 2 Cs at 3.93 and 3.99 Å", "I2": "1 Hg at 2.75 Å and 3 Cs (1 at 3.87, 1 at 3.89 and 1 at 4.04 Å)"}, "shortest_distances_of_other_pairs_Å": {"Hg–Hg": 3.96}, "lowest_mixture_of_other_formulas": [{"formula": "Cs2Hg3I8", "space_group": "Cm", "share_of_atoms": 0.65, "formation_energy_eV_per_atom": -0.801, "structure_is_from": "the Materials Project"}, {"formula": "Cs2HgI4", "space_group": "P2_1/m", "share_of_atoms": 0.35, "formation_energy_eV_per_atom": -1.199, "structure_is_from": "the Materials Project"}], "energy_above_that_mixture_meV_per_atom": 8}, "notes_on_the_results": {"notes": ["Through its 4 I, Hg shares an edge with 1 Hg. That count leaves out Cs.", "Another structure of this formula, one built by analogy with a form of RbHgI₃, in space group P2_1/c, lies 4 meV per atom below the crystal, which counts as a tie, and has nearly the same volume.", "No moments survive from a start with parallel spins.", "The band gap is direct, at Γ."], "on_the_method": {"known_error": "On compounds with a large volume per atom in our tests, it missed measured formation enthalpies by 0.06 eV per atom and volumes by 1.7% on average. Its competing phases and elements may have used any of our builds. Put on one zero, their energies agreed within 0.13 meV per atom in nine of ten, but about one magnetic run in fifty ended in another state."}}, "run_times": {"relaxation_and_ground_state": ["The learned potential PET-MAD, first guess at the structure, which DFT may not use (10 atoms): 18 s on 4 vCPUs (Intel Xeon).", "r²SCAN+rVV10 single point, 2 runs (10 atoms): 10 s (16 k-points) and 15 s (24 k-points, spin-polarised) on 4 vCPUs (AMD EPYC).", "r²SCAN+rVV10 relaxation (10 atoms, 24 k-points, 7 steps): 26 s on 16 vCPUs (Intel Xeon).", "r²SCAN+rVV10 relaxation (10 atoms, 96 k-points, 2 steps): 35 s on 4 vCPUs (Intel Xeon 6975P-C).", "r²SCAN+rVV10 single point with band energies, 2 runs (10 atoms, 24 k-points): 11 s (bands at 5 k-points) and 61 s (bands at 67 k-points) on 4 vCPUs.", "r²SCAN+rVV10+SOC single point with band energies (10 atoms, 16 k-points, bands at 9 k-points): 26 s on 4 vCPUs (AMD EPYC 9R45).", "r²SCAN+rVV10+SOC single point with band energies (10 atoms, 16 k-points, with a search for the band edges over many further k-points): 14 s on 16 vCPUs (AMD EPYC).", "Together these used 22 vCPU-minutes."]}}